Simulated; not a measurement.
{"formula": "KCdTiCl6", "space_group": "C2/c", "property": "magnetic ground state among collinear orders", "method": {"name": "r²SCAN+U+rVV10 (U = 1.4 eV on Ti)", "program": "dft", "known_error": "On oxides and halides with a U in our tests, it told rightly whether a magnet has a net moment or is an antiferromagnet in 158 of 184, missed measured ordered moments by 0.3 μB on average, and gave an order to 10 of 11 that really have none. Its competing phases and elements may have used any of our builds. Put on one zero, their energies agreed within 0.13 meV per atom in nine of ten, but about one magnetic run in fifty ended in another state."}, "notes": ["The moments are spins alone, and a site's is that within a sphere whose radius is about 0.4 of its atom's shortest bond.", "In our tests on five chlorides and bromides, the gap in r²SCAN with a U was up to 1.5 eV too narrow.", "A U can give moments to a compound with one d electron that really has none, as it does the metal SrVO₃, and VO₂, whose ions really pair.", "With a U, an order of the d orbitals can distort a crystal far more than it really does."], "caution": "Some of these results are doubtful; see the notes after them.", "structure": {"cell": {"a": 6.649, "b": 11.421, "c": 13.093, "beta": 90.42}, "sites": [["K", "4a", 0, 0, 0], ["Cd", "4e", 0, 0.3279, 0.25], ["Ti", "4e", 0, 0.6657, 0.25], ["Cl", "8f", 0.1297, 0.4921, 0.8578], ["Cl", "8f", 0.1693, 0.1917, 0.8584], ["Cl", "8f", 0.204, 0.1804, 0.361]], "relaxed_in": "r²SCAN+U+rVV10 (U = 1.4 eV on Ti)", "starting_structure": "a calculated one from the Alexandria database"}, "values": {"magnetic_order": "antiferromagnetic", "kind_of_order_is_decided_in_this_method": false, "net_moment_μB_per_formula_unit": 0.0, "site_moments_μB": {"Ti": [0.84, -0.84]}, "list_of_orders": [{"order": "the ground state's order (spins opposed in half of the Ti–Ti pairs at 6.61 Å, all at 6.65 Å and none at 7.56 Å)", "energy_meV_per_magnetic_atom": -0.3}, {"order": "spins opposed in half of the Ti–Ti pairs at 6.61 Å, all at 6.65 Å and half at 7.56 Å", "energy_meV_per_magnetic_atom": -0.3}, {"order": "spins opposed in half of the Ti–Ti pairs at 6.61 Å, all at 6.65 Å and all at 7.56 Å", "energy_meV_per_magnetic_atom": -0.3}, {"order": "parallel spins", "energy_meV_per_magnetic_atom": 0}, {"order": "spins opposed in all of the Ti–Ti pairs at 6.61 Å, none at 6.65 Å and none at 7.56 Å", "energy_meV_per_magnetic_atom": 0.2}]}, "ground_state": {"method": "r²SCAN+U+rVV10", "program": "dft", "energy_above_hull_meV_per_atom": 16}, "notes_on_the_results": {"notes": ["By their coarse meshes of k-points, the list's energies can be several meV off.", "The lowest orders that were compared lie within 1 meV per magnetic atom of each other, so in this method the crystal would order only below about 10 K, if at all, unless other pairs of spins couple more strongly.", "The crystal's relaxation began in space group P-31c with 18 atoms in the primitive cell, and didn't keep that symmetry.", "The magnetic order is undecided, since the lowest states are too close to rank with confidence. One of them has a net moment of 1.0 μB per formula unit, and the values are for another. Spins are opposed in half of the Ti–Ti pairs at 6.61 Å and in all at 6.65 Å. The spins form (110) layers 1.9 to 3.8 Å apart, two up and two down. With its spins parallel, the net moment is 1.00 μB per formula unit, which counts the spin outside the spheres too.", "This is the lowest state found from ten collinear starts. The list's distances and energies, per Ti, are from rougher runs with fewer k-points, on the structure relaxed from parallel spins. With the full k-points, and relaxed only where that promised a gain, this state lies 0.3 meV per Ti below parallel spins. Relaxing this order promised next to no gain, so its structure is the one to which the parallel start relaxed. The gap depends on the order: in r²SCAN+U+rVV10 and on the same k-points, another state, with a net moment of 1.0 μB per formula unit, has a gap that is 0.13 eV narrower. The list leaves out further states, from 0.0 up.", "The electrons with a U may settle in several states, and this is the lowest that a search found in this cell. The orbitals with a U have less symmetry than the starting structure, and the atoms were free to follow."]}}